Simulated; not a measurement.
{"formula": "Ti2Te3", "space_group": "R-3", "property": "magnetic ground state among collinear orders", "method": {"name": "r²SCAN+rVV10", "program": "dft", "known_error": "On metals with no moment on V to Ni or in an f shell in our tests, it told rightly whether a magnet has a net moment or is an antiferromagnet in 4 of 7, gave moments to 7 of 18 that have no magnetic order, and made weak magnets' moments several times too large. Its competing phases and elements may have used one too. Put on one zero, their energies agreed within 0.13 meV per atom in nine of ten, but about one magnetic run in fifty ended in another state."}, "notes": ["The moments are spins alone, and a site's is that within a sphere whose radius is about 0.4 of its atom's shortest bond.", "A label such as Ti1 counts that element's sites, in the structure's order.", "The values with spin–orbit coupling rest on a further run, with no atom moved and the spins started along c. All the others leave it out.", "The polarisation is averaged over about 0.1 eV.", "r²SCAN+rVV10 can give a metal moments that are too large, or that the real one lacks, and can choose the wrong order."], "caution": "Some of these results are doubtful; see the notes after them.", "values": {"magnetic_order": "ferromagnetic", "kind_of_order_is_decided_in_this_method": false, "net_moment_μB_per_formula_unit": 0.83, "magnetisation_T": 0.077, "site_moments_μB": {"Ti1": -0.04, "Ti2": 0.81, "Ti3": 0.4, "Te": -0.04}, "spin_polarisation_at_fermi_level_percent": 0, "with_spin_orbit": {"sizes_of_spin_moments_μB": {"Ti": {"from": 0.05, "to": 0.82}}, "net_spin_moment_μB_per_formula_unit": 0.86}, "without_it_on_the_same_k_points": {"sizes_of_spin_moments_μB": {"Ti": {"from": 0.05, "to": 0.81}}, "net_spin_moment_μB_per_formula_unit": 0.83}, "list_of_orders": [{"order": "parallel spins", "energy_meV_per_magnetic_atom": 0}, {"order": "spins opposed in 1/3 of the Ti2–Ti3 pairs at 3.92 Å, 2/3 of the Ti2–Ti2 pairs at 6.79 Å and 1/3 at 7.41 Å", "energy_meV_per_magnetic_atom": 1.7}, {"order": "spins opposed in 2/3 of the Ti2–Ti2 pairs at 6.79 Å and 2/3 at 7.41 Å (0.7 μB on only 1/3 of the Ti)", "energy_meV_per_magnetic_atom": 7.5}, {"order": "spins opposed in all of the Ti2–Ti3 pairs at 3.92 Å, 1/3 of the Ti2–Ti2 pairs at 6.79 Å and 5/6 at 7.41 Å (0.2 to 0.7 μB on only 2/3 of the Ti)", "energy_meV_per_magnetic_atom": 8.8}]}, "structure": {"cell": {"a": 6.793, "c": 18.864}, "sites": [["Ti", "3a", 0, 0, 0], ["Ti", "3b", 0, 0, 0.5], ["Ti", "6c", 0, 0, 0.1602], ["Te", "18f", 0.0033, 0.3446, 0.9202]], "relaxed_in": "r²SCAN+rVV10", "starting_structure": "a calculated one from the Materials Project"}, "ground_state": {"method": "r²SCAN+rVV10", "program": "dft", "energy_above_hull_meV_per_atom": 4}, "notes_on_the_results": {"notes": ["By their coarse meshes of k-points, the list's energies can be several meV off.", "The magnetic order is undecided, since the lowest states are too close to rank with confidence. One of them has opposed spins and no net moment, and the values are for another.", "This is the lowest state found from 13 collinear starts. The list's distances and energies, per magnetic atom, are from rougher runs with fewer k-points, on the structure relaxed from parallel spins. With the two compared states relaxed and with the full k-points, the best other state lies 2.7 meV per magnetic atom higher. The list leaves out further states, from +8.2 up. The atoms that count as magnetic here are 3/4 of the Ti."]}}